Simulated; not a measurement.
{"formula": "CaLaRh4Sn2", "space_group": "P-6m2", "property": "Bader charges", "method": {"name": "r²SCAN, with Bader's analysis of the density", "program": "our DFT code", "known_error": "In our tests on over 100 crystals, our DFT code's and VASP's mean charges of an element differed by 0.01 e in the median, and by about 0.3 e at most, in perchlorates, where our DFT code's match a calculation with all the electrons."}, "notes": ["A Bader charge is not an oxidation state: in a salt it's usually smaller, and in an alloy it also counts how the atoms share the space.", "Our own script averages the atoms' charges, and gives any maximum of the density on a bond between two like atoms of a non-metal or metalloid to those atoms.", "Electrons between the atoms, as in an electride, count as an atom's unless the density has a maximum there.", "The values leave out spin–orbit coupling."], "structure": {"cell": {"a": 4.49, "c": 9.407}, "sites": [["Ca", "1a", 0, 0, 0], ["La", "1d", "1/3", "2/3", 0.5], ["Rh", "2g", 0, 0, 0.3231], ["Rh", "2h", "1/3", "2/3", 0.181], ["Sn", "2i", "2/3", "1/3", 0.2405]], "relaxed_in": "r²SCAN", "starting_structure": "a calculated one from the Open Quantum Materials Database"}, "values": {"mean_charges_e": {"Ca": 1.39, "La": 1.49, "Rh": -0.86, "Sn": 0.27}, "mean_basin_volumes_Å3": {"Ca": 13.4, "La": 20.9, "Rh": 21.6, "Sn": 21.8}}, "ground_state": {"method": "r²SCAN", "program": "our DFT code", "energy_above_hull_meV_per_atom": 71, "magnetic_order": "none"}, "run_times": {"this_property": ["Our DFT code, r²SCAN single point with Bader charges (8 atoms, 726 k-points): 34 s on 4 vCPUs (AMD EPYC)."]}}